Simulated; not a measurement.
{"formula": "Al2BiAs", "space_group": "I-42d", "property": "Seebeck coefficient against doping and temperature", "of": {"carriers": "holes"}, "method": {"name": "Boltzmann equation at a constant relaxation time, on HSE06's bands with spin–orbit coupling, as our own script fitted them to its levels and r²SCAN's", "program": "The DFT code and BoltzTraP2 26.3.1", "known_error": "In our tests on 16 doped crystals with gaps under 1 eV in r²SCAN, it missed 66 measured coefficients by 20 μV/K in the median, and nine in ten by under 70."}, "notes": ["BoltzTraP2 interpolated the bands from 199 k-points that symmetry leaves distinct, and misses further points near the edges by about 2 meV.", "Each mass is that of one parabolic band with as many holes and the same conductivity or Seebeck coefficient.", "The values without an axis are for grains of all orientations side by side.", "While one sign of carrier conducts, the coefficient depends on how the relaxation time changes with energy, and not on its length. The second set of values has scattering in proportion to the density of states, which in doped crystals missed measurements by more, nearly always falling short, and sometimes had the wrong sign.", "Doping only moves the Fermi level in the static crystal's bands, which is crude at 10²¹ per cm³. Phonon drag and polarons are left out, and whether the crystal can be so doped or so heated isn't calculated.", "The remaining notes are on the crystal's structure and ground state.", "Without spin–orbit coupling, the gap in r²SCAN+rVV10 of a compound of Pb, Bi or Po can be far wider than the real one, as it is in PbTe and Bi₂Te₃.", "With spin–orbit coupling a gap in r²SCAN+rVV10 is usually too narrow, so it needn't be nearer the real one than the gap without."], "caution": "Some of these results are doubtful; see the notes after them.", "structure": {"cell": {"a": 6.004, "c": 11.914}, "sites": [["Al", "8d", 0.2852, 0.25, 0.125], ["Bi", "4a", 0, 0, 0], ["As", "4b", 0, 0, 0.5]], "relaxed_in": "r²SCAN+rVV10", "starting_structure": "a calculated one from the Alexandria database"}, "values": {"net_doping_per_cm3": [1e+18, 1e+19, 1e+20, 1e+21], "seebeck_coefficient_microvolt_per_K": {"300 K": [403, 228, 102, 32], "600 K": [542, 348, 177, 62], "900 K": [608, 416, 231, 90]}, "seebeck_coefficient_with_scattering_by_density_of_states_microvolt_per_K": {"300 K": [277, 116, 51, 8], "600 K": [424, 237, 100, 18], "900 K": [475, 313, 145, 31]}, "seebeck_coefficient_by_axis_microvolt_per_K": {"a": {"300 K": [429, 248, 105, 31], "600 K": [552, 357, 179, 60], "900 K": [611, 420, 232, 86]}, "c": {"300 K": [372, 201, 98, 34], "600 K": [524, 332, 172, 67], "900 K": [603, 411, 230, 98]}}, "conductivity_over_relaxation_time_1e18_per_ohm_m_s": {"300 K": [0.067, 0.62, 5.2, 41], "600 K": [0.054, 0.54, 5.0, 40], "900 K": [0.049, 0.49, 4.7, 38]}, "conductivity_over_relaxation_time_by_axis_1e18_per_ohm_m_s": {"a": {"300 K": [0.055, 0.54, 5.2, 40], "600 K": [0.051, 0.51, 4.9, 39], "900 K": [0.048, 0.47, 4.6, 37]}, "c": {"300 K": [0.092, 0.78, 5.3, 42], "600 K": [0.061, 0.59, 5.1, 41], "900 K": [0.052, 0.52, 4.8, 40]}}, "undoped_seebeck_coefficient_microvolt_per_K": {"600 K": -452, "900 K": -273}, "undoped_seebeck_coefficient_with_scattering_by_density_of_states_microvolt_per_K": {"600 K": -865, "900 K": -547}, "undoped_seebeck_coefficient_by_axis_microvolt_per_K": {"a": {"600 K": -518, "900 K": -327}, "c": {"600 K": -306, "900 K": -141}}, "undoped_conductivity_over_relaxation_time_1e18_per_ohm_m_s": {"600 K": 7.5e-05, "900 K": 0.0058}, "undoped_conductivity_over_relaxation_time_by_axis_1e18_per_ohm_m_s": {"a": {"600 K": 7.7e-05, "900 K": 0.0061}, "c": {"600 K": 7e-05, "900 K": 0.005}}, "undoped_carriers_of_each_sign_per_cm3": {"600 K": 400000000000000.0, "900 K": 3.9e+16}, "fermi_level_below_the_valence_band_top_eV": {"300 K": [-0.05, 0.02, 0.13, 0.4], "600 K": [-0.17, -0.05, 0.1, 0.39], "900 K": [-0.33, -0.15, 0.05, 0.37]}, "conductivity_mass_in_electron_masses": {"300 K": [0.42, 0.46, 0.54, 0.69], "600 K": [0.52, 0.53, 0.56, 0.71], "900 K": [0.57, 0.58, 0.6, 0.74]}, "seebeck_mass_in_electron_masses": {"300 K": [0.49, 0.57, 0.8, 1.1], "600 K": [0.73, 0.74, 0.84, 1.1], "900 K": [0.84, 0.85, 0.9, 1.1]}, "highest_power_factor_over_relaxation_time_1e10_W_per_m_K2_s": {"300 K": 5.5, "600 K": 18, "900 K": 33}, "doping_at_that_power_factor_per_cm3": {"300 K": 1e+20, "600 K": 3e+20, "900 K": 5e+20}, "seebeck_coefficient_at_that_power_factor_microvolt_per_K": {"300 K": 91, "600 K": 112, "900 K": 125}, "with_a_coefficient_of_at_least_100_microvolt_per_K": {"highest_power_factor_over_relaxation_time_1e10_W_per_m_K2_s": {"300 K": 5.5}, "doping_at_that_power_factor_per_cm3": {"300 K": 1e+20}, "seebeck_coefficient_at_that_power_factor_microvolt_per_K": {"300 K": 101}}, "gap_of_these_bands_eV": 1.08}, "ground_state": {"method": "r²SCAN+rVV10", "program": "dft", "energy_above_hull_meV_per_atom": 44, "magnetic_order": "none"}, "notes_on_the_results": {"notes": ["The bands are r²SCAN's, corrected by a fit to HSE06's own levels at 65 k-points. Near the edges the fit misses a point that is left out of it by about 8 meV, on average.", "The bands have a gap of 1.08 eV, against a gap of 0.92 eV in r²SCAN with spin–orbit coupling.", "Within 0.3 eV of their top, the valence bands have maxima at Γ (one valley) and at Γ (one valley, 0.09 eV lower).", "The undoped values hang on the gap, and the coefficient above all on the assumption that electrons and holes have the same relaxation time. At 600 and 900 K they hold only for a perfect crystal, since a real one's defects can outnumber so few carriers. At 600 K the coefficient can be tens of μV/K off, since the sums count no state over 18 kT from the Fermi level. At 300 K the gap is too wide for the sums to give them.", "The highest power factor is sought among the dopings of 10¹⁷ to 10²¹ per cm³ that give the coefficient the carriers' own sign, and leave the Fermi level within 0.5 eV of the gap. At 300 K its coefficient is under 100 μV/K in size, so the carriers' own conduction of heat would leave a poor thermoelectric."]}, "run_times": {"this_property": ["r²SCAN single point, 2 runs (8 atoms): 6 s (75 k-points) and 10 s (200 k-points) on 4 vCPUs (Intel Xeon).", "r²SCAN single point with band energies, 3 runs (8 atoms, 75 k-points): from 7 s (bands at 6 k-points) to 11 s (bands at 49 k-points) on 4 vCPUs (Intel Xeon), summing to 27 s.", "r²SCAN+SOC single point with band energies, 4 runs (8 atoms, 75 k-points): from 7 s (bands at 19 k-points) to 31 s (bands at 101 k-points) on 16 vCPUs (AMD EPYC), summing to 78 s.", "r²SCAN+SOC single point with band energies (8 atoms, 75 k-points, bands at 6 k-points): 23 s on 4 vCPUs (AMD EPYC).", "Gaussian-process model of a hybrid's correction to the bands, 4 runs: 1 to 3 s each on 4 vCPUs (AMD EPYC), summing to 7 s.", "HSE06+SOC single point with band energies, 2 runs (8 atoms, 3×3×3 k-mesh, light settings): 3.8 min (bands at 23 k-points) and 4.3 min (bands at 18 k-points) on 16 vCPUs.", "HSE06+SOC single point with band energies (8 atoms, 3×3×3 k-mesh, bands at 18 k-points, light settings): 2.1 min on 16 vCPUs (AMD EPYC).", "BoltzTraP2, band interpolation and Boltzmann transport (8 atoms, 16 bands, 199 irreducible k-points): 11 s on 4 vCPUs (AMD EPYC).", "BoltzTraP2, band interpolation and search for valleys (8 atoms, 16 bands, 199 irreducible k-points): 9 s on 4 vCPUs (AMD EPYC).", "Together these used 3.2 vCPU-hours."]}}